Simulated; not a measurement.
{"formula": "MnWO3", "space_group": "R-3", "property": "dielectric response", "method": {"name": "r²SCAN+U (U = 1.7 eV on Mn and 3 eV on W) finite displacements for the vibrations and the Born charges, by forces and Berry phases, and HSE06 perturbation theory for the electronic permittivity, at 0 K, in its magnetic order", "program": "dft", "known_error": "In our tests of this method on magnetic insulators in which HSE06 gave a value, most of them with a U, the electronic permittivity was typically 5% from the measured one (12 crystals, whose mean errors reached 10%), and the static one typically 7% (15, many measured at room temperature, whose mean errors reached 21%), but no tested crystal had a moment on a 4d or 5d metal."}, "notes": ["Perturbation theory here doesn't take r²SCAN with spin, so the electronic permittivity is HSE06's, on the same structure.", "The indices and the reflectance, at normal incidence, hold well below the gap and above the vibrations, and the polarisability is by Clausius and Mossotti's relation. A single permittivity is a mean over directions, and the single index and the reflectance follow from the mean electronic permittivity. The principal indices are listed lowest first, and the birefringence is their spread.", "Tensors have x along a and y in the plane of a and b, and a Born tensor is that of the atom at its site's listed position, with a row for each direction of the field.", "The listed frequencies are harmonic, at Γ and transverse, with each degenerate set given once. Stability away from Γ wasn't calculated.", "The values leave out spin–orbit coupling.", "The remaining notes are on the crystal's structure and ground state.", "The gap in r²SCAN+U may be too narrow, but a U on Mo or W can also open a gap in a crystal that is really a metal.", "The magnetic orders were compared without spin–orbit coupling, which is strong on W, and can change which is lowest.", "r²SCAN+U can choose the wrong magnetic order, or give one to a crystal that really has none."], "caution": "Some of these results are doubtful; see the notes after them.", "structure": {"cell": {"a": 5.274, "c": 14.649}, "sites": [["Mn", "6c", 0, 0, 0.1366], ["W", "6c", 0, 0, 0.3445], ["O", "18f", 0.015, 0.3105, 0.2543]], "relaxed_in": "r²SCAN+U (U = 1.7 eV on Mn and 3 eV on W)", "starting_structure": "a calculated one from the Open Quantum Materials Database"}, "values": {"static_permittivity": 22.0, "electronic_permittivity": 9.12, "ionic_permittivity": 12.9, "refractive_index": 3.02, "principal_refractive_indices": [2.218, 3.349, 3.349], "birefringence": 1.131, "reflectance_below_the_gap": 0.252, "electronic_polarisability_Å3_per_formula_unit": 10.3, "static_permittivity_tensor": [[25.3, 0, 0], [0, 25.3, 0], [0, 0, 15.3]], "electronic_permittivity_tensor": [[11.2, 0, 0], [0, 11.2, 0], [0, 0, 4.92]], "born_charges_e": [{"site": "Mn", "mean": 2.55, "tensor": [[2.45, -0.03, 0], [0.03, 2.45, 0], [0, 0, 2.76]]}, {"site": "W", "mean": 4.58, "tensor": [[5.05, -0.2, 0], [0.2, 5.05, 0], [0, 0, 3.65]]}, {"site": "O", "mean": -2.38, "tensor": [[-1.58, -0.06, -0.36], [-0.22, -3.42, -0.28], [-0.6, -0.34, -2.14]]}], "infrared_active_frequencies_cm-1": [170, 196, 253, 320, 384, 454, 503, 580], "permittivity_that_each_adds": [2.53, 2.29, 3.47, 0.41, 1.78, 1.63, 0.76, 0.0], "other_optical_frequencies_cm-1": [132, 162, 172, 176, 285, 350, 376, 462, 562, 677], "highest_polar_longitudinal_frequency_cm-1": 637}, "ground_state": {"method": "r²SCAN+U", "program": "dft", "energy_above_hull_meV_per_atom": 140, "magnetic_order": "ferrimagnetic"}, "notes_on_the_results": {"notes": ["Of the 12.9 that the ions add to the mean permittivity, 3.47 comes from the vibration at 253 cm⁻¹ (kinetic energy 84% O and 10% W), 2.53 from that at 170 cm⁻¹ (70% Mn, 16% W and 13% O) and 2.29 from that at 196 cm⁻¹ (71% Mn and 23% O). The polar vibrations' mean frequency, weighted by what each adds and taken over inverse squares, is 237 cm⁻¹.", "The lowest optical vibration's kinetic energy is 80% W and 18% Mn, and the highest one's 100% O.", "Where the gap without exact exchange is narrow or closed, as it is here, HSE06's electronic permittivity can be far off.", "The structure's symmetry forbids piezoelectricity.", "For comparison, the crystal was relaxed again and calculated wholly in PBEsol, with a U of 3.9 eV on Mn and 6.2 eV on W. Its volume there is 0.8% larger. Its gap on the k-mesh is then 2.09 eV. That gives a mean electronic permittivity of 5.20 and a static one of 19.6, with the lowest vibration at 134 cm⁻¹. That relaxation, and any run in PBEsol with phonons or Berry phases, count in this record's times, but not in its values.", "The remaining notes are on the crystal's structure and ground state.", "The lowest calculated mixture of competing phases rests on the fitted energy of W, with which that metal's compounds are usually off by 0.1 eV for each of its atoms, and seldom by over 0.3. Alloys and other metal-rich compounds of W are left out in r²SCAN+U, and one of them might lower the mixture.", "A U works against bonds between atoms of Mo or W, and favours moments in their place. In this crystal, atoms of Mo or W have moments, and their polyhedra share edges or faces. Not all such neighbours really bond. But if these do, their moments, their couplings and the gap may be false, and a form with shorter bonds may be more stable. An oxide may also seem much more stable than it is: of 36 with such moments, the U lowered the energy above the hull in 28, and by over 100 meV per atom in 11."]}, "run_times": {"this_property": ["r²SCAN+U finite-difference Γ-point phonons with their ground state (10 atoms, 6×6×6 k-mesh, spin-polarised): 2.4 min on 16 vCPUs (AMD EPYC).", "r²SCAN+U single point with Berry-phase polarisation (10 atoms, 7×7×7 k-mesh, spin-polarised): 19 s on 4 vCPUs (AMD EPYC).", "r²SCAN+U single point with Berry-phase polarisation, 10 runs (10 atoms, 7×7×7 k-mesh, spin-polarised): 31 to 43 s each on 16 vCPUs (AMD EPYC), summing to 6.0 min.", "HSE06 single point (10 atoms, 4×4×4 k-mesh, spin-polarised): 58 s on 16 vCPUs (AMD EPYC).", "HSE06 DFPT permittivity and Born charges with their ground state (10 atoms, 4×4×4 k-mesh, 6×6×6 non-uniform k-mesh for the field's response in a reduced basis, 3×3×3 k-mesh for the exact exchange in that response, spin-polarised): 16 min on 32 vCPUs (AMD EPYC).", "PBEsol+U single point, 5 runs (10 atoms, spin-polarised): from 5 s (50 k-points, light settings) to 14 s (7×7×7 k-mesh) on 4 vCPUs (AMD EPYC), summing to 40 s.", "PBEsol+U search for the lowest filling of the orbitals, 2 runs (10 atoms, 25 k-points, spin-polarised, light settings): 3 to 17 s each on 4 vCPUs (AMD EPYC).", "PBEsol+U relaxation (10 atoms, 98 k-points, spin-polarised, 6 steps): 15 s on 4 vCPUs (AMD EPYC).", "PBEsol+U single point with band energies (10 atoms, 7×7×7 k-mesh, bands at 92 k-points, spin-polarised): 9 s on 16 vCPUs (AMD EPYC).", "PBEsol+U single point with band energies, 2 runs (10 atoms, 7×7×7 k-mesh, spin-polarised): 15 s (bands at 18 k-points) and 15 s (bands at 15 k-points) on 4 vCPUs (AMD EPYC).", "PBEsol+U DFPT Γ-point phonons, permittivity and Born charges with their ground state (10 atoms, 5×5×5 k-mesh, 6×6×6 k-mesh for the field's response in a reduced basis, 8×8×8 k-mesh for the sum of the electric susceptibility, spin-polarised): 2.6 min on 16 vCPUs (AMD EPYC).", "Together these used 12 vCPU-hours."]}}